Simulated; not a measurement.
{"formula": "Y8Pt3PTe4", "space_group": "R-3m", "property": "optical response and colour of a metal", "method": {"name": "r²SCAN+rVV10", "program": "dft", "known_error": "In our tests on 21 metals, its reflectance near 633 nm missed the measured one by 4 percentage points in the median, but by 19 to 28 in copper, TiN and AuAl₂, and in an earlier test by 38 in VN."}, "notes": ["The spectrum is that of independent particles, without local fields or spin–orbit coupling. The free electrons' damping isn't calculated, but taken as 0.1 eV. The transitions between bands are smeared by 0.1 eV, and their lifetimes, which would smooth peaks and dips, are left out.", "A reflectance is a flat surface's at normal incidence, and the colour is that of its mirror reflection in daylight. They and ε are means over polarisations. The film is free-standing and has that mean ε, and the sunlight is AM1.5G. The sphere is far smaller than the wavelength, and a value for a range is a mean over photon energy. The dip is the lowest clear local minimum from 390 to 750 nm, and its place is only rough.", "The lowest plasmon is taken as the first energy at which ε₁ rises through zero with an ε₂ under 2, or under 5 if that zero is sharp. The strongest peak of energy loss can lie far higher. Over 8 eV ε₁ often grazes zero, so the plasmon can be many eV wide, and another zero could have counted. Its energy hasn't been tested against measurement."], "structure": {"cell": {"a": 8.296, "c": 21.421}, "sites": [["Y", "6c", 0, 0, 0.2368], ["Y", "18h", 0.1672, 0.8328, 0.5712], ["Pt", "9d", 0.5, 0, 0.5], ["P", "3b", 0, 0, 0.5], ["Te", "3a", 0, 0, 0], ["Te", "9e", 0.5, 0, 0]], "relaxed_in": "r²SCAN+rVV10", "starting_structure": "a calculated one from the Alexandria database"}, "values": {"unscreened_plasma_energy_of_free_electrons_eV": 2.1, "least_unscreened_plasma_energy_over_polarisations_eV": 1.77, "polarisation_of_plasmon_and_onset": "along c", "lowest_plasmon_eV": 14.68, "interband_onset_eV": null, "reflectance_percent": {"450 nm": 37, "550 nm": 27, "633 nm": 20, "650 nm": 19}, "permittivity_at_633_nm": {"ε1": 5.5, "ε2": 3.0}, "dip_in_reflectance": {"wavelength_nm": 690, "reflectance_percent": 18}, "interband_ε2": {"0.5 eV": 55, "0.75 eV": 25, "1 eV": 13, "1.25 eV": 8.6, "1.5 eV": 5.3, "2 eV": 3.0, "3 eV": 10, "5 eV": 8.8}, "colour_CIELAB": {"L*": 59, "a*": -4, "b*": -13, "C*": 13}, "sunlight_absorbed_by_an_opaque_piece_percent": 60, "daylight_through_a_10_nm_film_percent": 59, "width_of_hyperbolic_range_eV": 0.0, "absorption_of_a_small_sphere_in_water_um2_per_um3": {"400 to 700 nm": 9.0, "700 to 1350 nm": 16}, "mean_interband_ε2_from_800_to_2500_nm": 18}, "ground_state": {"method": "r²SCAN+rVV10", "program": "dft", "energy_above_hull_meV_per_atom": 84, "magnetic_order": "none"}, "notes_on_the_results": {"notes": ["The free electrons' plasma energy is 2.10 eV (1.8 across c and 2.6 along c). The plasmon is given for light polarised along c, where the crystal conducts best. That polarisation's ε₁ first rises through zero at 1.48 eV, but with an ε₂ of 3.5 that is too damped to count as a plasmon. With such a loss a zero counts only if its width is under a fifth of its energy, and this one's width is 0.37 eV. The lowest zero that is sharp, or has little loss, is the plasmon at 14.68 eV.", "Up to 8 eV, the mean ε₂ of the transitions between bands has a local peak of 12 at 3.7 eV. For light polarised along c, the ε₂ of the transitions between bands is already over 1 at 0.3 eV, the lowest energy that is looked at, so no onset is given. A clear window, in which it stays under 1 just above the plasmon, is looked for only where the plasmon lies under 5 eV.", "At 633 nm, depending on the polarisation, it reflects 19% across c and 22% along c, a contrast of 3 points.", "Between 0.5 and 5 eV, a small sphere of it in water absorbs with its most prominent peak at 1.52 eV, where its cross-section for each volume is 23 μm² per μm³ and ε is −1.8 + 6.1i for the polarisation that absorbs most. By 5 eV that cross-section has risen further, to 49. The sphere's plasmon needs ε₁ near −3.5 and a small ε₂.", "From 5.29 eV to 5.91 eV, ε₁ is negative for one polarisation and positive for another, and that is the widest of several such stretches. But to count as hyperbolic it has to be larger in size than ε₂ in both, and no such range is 0.05 eV wide. Within that stretch it comes nearest at 5.63 eV, where ε is −1.1 + 7.9i across c and 1.4 + 9.4i along c."]}, "run_times": {"this_property": ["r²SCAN+rVV10 single point with independent-particle optics (16 atoms, 162 k-points, 81-point k-mesh for the optics, 279 bands, k·p interpolation between the k-points): 84 s on 16 vCPUs (Intel Xeon)."]}}